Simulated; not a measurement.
{"formula": "CrCo6Ga5", "space_group": "Cmmm", "property": "electric field gradients and quadrupole couplings", "method": {"name": "r²SCAN", "program": "dft", "known_error": "In our tests on 74 crystals, none a known magnet or with a U, 83 quadrupole couplings lay typically 10% from the measured ones, but small ones can be far off, and in four salts with nearly degenerate d orbitals Fe's Mössbauer splittings were mostly 1.6 to 3 times too large."}, "notes": ["The gradients are for atoms at rest. Vzz is the tensor's principal value of largest size. A coupling is the size of eQVzz/h, for the isotope's tabulated quadrupole moment Q (Stone, IAEA, INDC(NDS)-0833, 2021). A site's number counts its element's sites in the structure's order.", "The gradients are those of the magnetic state, whose order, uneven filling of the orbitals or slight distortion can give a site a gradient or an asymmetry that the structure's symmetry forbids. Where it makes a site's atoms differ, the largest is given. An NQR line leaves out the hyperfine field of that order, which would split it.", "The remaining notes are on the crystal's structure and ground state.", "r²SCAN puts the magnetic metals Cr, Fe and Co too low in energy beside many of their compounds, so one that has been made can seem unstable, most of all where that element is among its competing phases.", "r²SCAN can give a metal moments that are too large, or that the real one lacks, and can choose the wrong order."], "caution": "Some of these results are doubtful; see the notes after them.", "structure": {"cell": {"a": 4.083, "b": 12.258, "c": 5.586}, "sites": [["Cr", "2a", 0, 0, 0], ["Co", "4l", 0, 0.5, 0.2543], ["Co", "8n", 0, 0.168, 0.2502], ["Ga", "2d", 0, 0, 0.5], ["Ga", "4i", 0, 0.3384, 0], ["Ga", "4j", 0, 0.3336, 0.5]], "relaxed_in": "r²SCAN", "starting_structure": "a calculated one from the Alexandria database"}, "values": {"sites": {"Cr": {"Vzz_1e21_V_per_m2": 0.72, "asymmetry": 0.81, "isotope": "53Cr", "quadrupole_coupling_size_MHz": 2.61, "highest_NQR_line_MHz": 1.44}, "Co1": {"Vzz_1e21_V_per_m2": 1.06, "asymmetry": 0.52, "isotope": "59Co", "quadrupole_coupling_size_MHz": 10.7, "highest_NQR_line_MHz": 2.24}, "Co2": {"Vzz_1e21_V_per_m2": 0.71, "asymmetry": 0.08, "isotope": "59Co", "quadrupole_coupling_size_MHz": 7.24, "highest_NQR_line_MHz": 1.55}, "Ga1": {"Vzz_1e21_V_per_m2": -3.4, "asymmetry": 0.4, "Vzz_axis": "along c", "isotope": "69Ga", "quadrupole_coupling_size_MHz": 14.1, "highest_NQR_line_MHz": 7.23}, "Ga2": {"Vzz_1e21_V_per_m2": 2.11, "asymmetry": 0.43, "Vzz_axis": "along c", "isotope": "69Ga", "quadrupole_coupling_size_MHz": 8.73, "highest_NQR_line_MHz": 4.5}, "Ga3": {"Vzz_1e21_V_per_m2": 0.79, "asymmetry": 0.97, "isotope": "69Ga", "quadrupole_coupling_size_MHz": 3.28, "highest_NQR_line_MHz": 1.88}}}, "ground_state": {"method": "r²SCAN", "program": "dft", "energy_above_hull_meV_per_atom": 20, "magnetic_order": "antiferromagnetic"}, "notes_on_the_results": {"notes": ["By Löwdin's projections, Ga1's p orbital along the axis of Vzz holds 0.96 electrons, and the two across it 0.81 each on average; Ga2's p orbital along the axis of Vzz holds 0.78 electrons, and the two across it 0.87 each on average; Ga3's p orbital along the axis of Vzz holds 0.80 electrons, and the two across it 0.83 each on average. These counts move charge from anions to cations, so they compare only between sites with like neighbours, and to about 0.03 electron. In our tests an imbalance of under 0.2 electron followed the gradient poorly.", "At Cr, Co1 and Co2, a coarser mesh of k-points may change the gradient by up to a quarter, or by 0.04 × 10²¹ V/m² where it is small.", "Where the asymmetry is near 1, Vzz's sign and axis say little."]}, "run_times": {"this_property": ["r²SCAN single point with electric field gradients, 2 runs (24 atoms, spin-polarised): 56 s (288 k-points) and 2.0 min (800 k-points) on 16 vCPUs (AMD EPYC).", "r²SCAN single point (24 atoms, 288 k-points, spin-polarised): 75 s on 16 vCPUs (AMD EPYC).", "Together these used 68 vCPU-minutes."]}}